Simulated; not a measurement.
{"formula": "Cs2Rb3SrBr6", "space_group": "C2/m", "property": "orbital make-up of the electronic states", "method": {"name": "r²SCAN+rVV10, with Löwdin's projections of the states", "program": "our DFT code", "known_error": "In our tests on 61 crystals, our DFT code and VASP agreed within 0.05 eV on a centre and 1 point on a share nine times in ten, but another choice of orbitals often changes a share by 10 to 60% of itself, and typically moves a centre by 0.1 eV, or by 0.3 for an early metal's d and 0.7 for a metal's p."}, "notes": ["Our DFT code projects the states on free atoms' orbitals, made orthogonal by Löwdin's method, and our own script averages over energy, so counts and shares are approximate.", "A shell's centre is the mean energy of the middle 80% of its filled states, over all its element's atoms, and its marks are the means around their 10% and 90% points. Its count includes its share of the bonds, so a formally empty shell has one too.", "Energies are from the Fermi level, and states are counted down to −17 eV. A shell may have gaps between its marks, so its centre is a mean and needn't be a level. Weight in a distant band can pull a mark far out, and the centre too.", "Densities of states are of both spins, and are converged to about 5%, except beside narrow peaks and in dips. Those at the Fermi level are averaged over about 0.1 eV, so beside a steep edge they take in its tail.", "The empty d shells of Cs and Rb aren't projected on, though those of Ca, Sr and Ba are. So the other atoms' figures take in part of that weight, and can read up to about a fifth higher than they would beside one of those three.", "The empty d shell of Sr is projected on for the shares, and not for the counts.", "The d shell of Sr is wide enough to take in part of the neighbours' states, so its weight at the Fermi level can be too high.", "These states are calculated without spin–orbit coupling, which would split Br 4p, Cs 5p and Rb 4p."], "caution": "Some of these results are doubtful; see the notes after them.", "structure": {"cell": {"a": 8.702, "b": 14.905, "c": 8.462, "beta": 109.78}, "sites": [["Cs", "4g", 0, 0.1648, 0], ["Rb", "2c", 0, 0, 0.5], ["Rb", "4h", 0, 0.3279, 0.5], ["Sr", "2b", 0, 0.5, 0], ["Br", "4i", 0.2933, 0, 0.2365], ["Br", "8j", 0.2216, 0.3552, 0.2319]], "relaxed_in": "r²SCAN+rVV10", "starting_structure": "a calculated one from the Alexandria database"}, "values": {"filled_shells": {"Cs 5p": {"electrons_per_atom": 6.0, "centre_eV": -11.65, "lower_mark_eV": -11.7, "upper_mark_eV": -11.6}, "Rb 4p": {"electrons_per_atom": 6.0, "centre_eV": -14.32, "lower_mark_eV": -14.4, "upper_mark_eV": -14.3}, "Br 4p": {"electrons_per_atom": 5.8, "centre_eV": -5.99, "lower_mark_eV": -6.4, "upper_mark_eV": -5.6}}, "states_at_the_fermi_level_per_eV_per_atom": 0.23, "mean_states_per_eV_per_atom_in_ranges_from_the_fermi_level": {"−1.5 to 0 eV": 0.056, "−0.3 to 0 eV": 0.16, "0 to 0.3 eV": 0.36, "0 to 1.5 eV": 0.87}, "shares_at_the_fermi_level_percent": {"Sr 4d": 11, "Br 4p": 4, "the rest": 85}, "states_at_the_fermi_level_per_eV_per_atom_of_its_element": {"Sr 4d": 0.3, "Br 4p": 0.018}}, "ground_state": {"method": "r²SCAN+rVV10", "program": "our DFT code", "energy_above_hull_meV_per_atom": 82, "magnetic_order": "none"}, "notes_on_the_results": {"notes": ["Within 1.5 eV of the Fermi level the density of states, per eV and atom and averaged over about 0.1 eV, is highest (1.43) at +1.45 eV. Unaveraged, it is under 0.002, as in a gap or a very light band, from about −5.52 to −0.97 eV.", "The rest of the states lies in shells that aren't named, such as most elements' outer s, or in no orbital, as between the atoms. At the Fermi level it is so large that the named shells are a poor description. Most metals' empty p shells aren't projected on, so their neighbours' counts and shares take in part of that weight.", "The remaining notes are on the crystal's structure and ground state.", "The ground state's Fermi level lies about 1.0 eV above a gap of about 4.6 eV, with 1 electron between them for every 12 atoms."]}, "run_times": {"this_property": ["Our DFT code, r²SCAN+rVV10 single point with density of states, 2 runs (12 atoms, 5×5×5 k-mesh, 9×9×9 k-mesh for the density of states): 90 s to 1.9 min each on 16 vCPUs (Intel Xeon).", "Of these, the runs added for the analysis of the shells (methods run: r²SCAN+rVV10) used 30 vCPU-minutes.", "Of these, the runs added for the analysis of the Fermi level (methods run: r²SCAN+rVV10) used 24 vCPU-minutes.", "A calculation may also rest on runs that weren't added for it."]}}